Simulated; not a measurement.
{"formula": "CuHg2AlSe4", "space_group": "I-4", "property": "point defect", "of": {"defect": "Hg on Cu's site"}, "method": {"name": "r²SCAN+rVV10 supercell at one k-point, searched from several starting structures in PBEsol, corrected for its size, and set against HSE06's band edges", "program": "VASP 6.6.1, with our DFT code for the band edges and the permittivity, and pydefect 0.10.1 for the correction", "known_error": "This sort of defect wasn't checked systematically, but donors' levels deeper than 0.1 eV were 0.4 eV from measured ones on average, and anion vacancies' 0.6 eV; formation energies were 0.5 eV off for Schottky and Frenkel pairs, nearly all in halides, and a like calculation of neutral oxygen vacancies was 0.8 eV off."}, "notes": ["The remaining notes are on the crystal's structure and ground state.", "r²SCAN+rVV10 puts Cu's and Ag's filled d levels too high, so such a compound's gap is typically 0.6 to 1.1 eV too narrow, and can close."], "caution": "Some of these results are doubtful; see the notes after them.", "structure": {"cell": {"a": 5.887, "c": 11.466}, "sites": [["Cu", "2a", 0, 0, 0], ["Hg", "2b", 0, 0, 0.5], ["Hg", "2c", 0, 0.5, 0.25], ["Al", "2d", 0, 0.5, 0.75], ["Se", "8g", 0.21, 0.2506, 0.8758]], "relaxed_in": "r²SCAN+rVV10", "starting_structure": "a calculated one from the Alexandria database"}, "values": {"host_band_gap_eV": 0.87, "stable_charges": [1, 0], "transition_levels": [{"charges": "+1/0", "above_valence_band_eV": 0.87, "below_conduction_band_eV": 0.0, "kind": "shallow donor"}], "formation_energy_with_fermi_level_at_valence_band_top_eV": {"+1": -0.4, "0": 0.47}, "formation_energy_with_fermi_level_in_mid_gap_eV": 0.04, "growth_for_these_energies": {"favours_the_defect": "most", "chemical_potentials_from_elements_at_0_K_eV": {"Hg": 0.0, "Cu": -0.1}, "in_equilibrium_with": ["the phases into which the crystal would decompose, in its place", "elemental Hg", "solid CuAlSe₂ from the Materials Project", "solid HgAl₂Se₄ from the Materials Project"]}, "opposite_growth": {"chemical_potentials_from_elements_at_0_K_eV": {"Hg": -0.25, "Cu": -0.13}, "in_equilibrium_with": ["the phases into which the crystal would decompose, in its place", "solid HgSe from the Materials Project", "solid CuAlSe₂ from the Materials Project", "solid Cu₂AlSe₃ from OQMD"], "adds_to_formation_energy_eV": 0.22}}, "ground_state": {"method": "r²SCAN+rVV10", "program": "our DFT code", "energy_above_hull_meV_per_atom": 7, "magnetic_order": "none"}, "notes_on_the_results": {"notes": ["Charges from +1 to −1 were calculated, in a supercell of 48 atoms whose images lie 10.9 Å apart. There, at one mean-value k-point, away from Γ, VASP relaxed ten defect structures with PBEsol, and then, with r²SCAN+rVV10, the best at each charge that the defect held. A relaxation stops, often at its first step in the second functional, once it is predicted to gain under 4 meV more in the first or 8 meV in the second, and that gain is counted. One that runs out of steps may have up to 50 meV left. The size correction (after Kumagai and Oba) uses a static permittivity of 16.1 to 18.8 by axis, from our DFT code's perturbation theory with r²SCAN. That functional gives this crystal a direct gap of only 0.18 eV, so the permittivity is a rough one, from a coarse k-mesh that avoids the points of high symmetry.", "Aligned by the mean electrostatic potential, HSE06's valence-band top lies 0.49 eV below r²SCAN+rVV10's, and its conduction-band bottom 0.23 eV above r²SCAN+rVV10's, whose gap is 0.16 eV with the supercell's settings. These values leave out spin–orbit coupling, which narrows the ground state's gap by 0.05 eV. Unless it is said below, a deep level stays put while those edges move, so its depth changes by that edge's shift.", "The level (+1/0) is shallow: no deeper state of its electron was found by a search that began in PBEsol, and a hydrogen-like model with a calculated band mass of 0.075 free-electron masses binds it by under 0.01 eV.", "At a charge of +1, it has 4 Se at 2.64 Å, where Cu had 4 Se at 2.39 Å.", "These energies put the crystal 7 meV per atom above its competing phases of other formulas, which is within the functional's error, so it is taken as level with them, which narrows the chemical potentials' range or fixes them.", "At a charge of −1 the extra electrons spread widely from each of the search's usual starting structures that settled in PBEsol, whose conduction band lies too low. So four distorted starting structures were relaxed again at a k-point where that band lies 0.45 eV higher. The lowest structure that kept those electrons localised gave no such state back at the usual k-point, with its atoms held. A DX centre isn't ruled out.", "With the Fermi level less than 0.40 eV above the valence-band top its energy is below zero, so it would form until it had pushed the Fermi level back.", "With so narrow a gap in r²SCAN the bands are far from parabolic, so the band mass is rough, and so is a shallow level's depth. Only the nearest neighbours are listed, so longer bonds may be left out."]}, "run_times": {"this_property": ["Our DFT code, r²SCAN single point, 2 runs (8 atoms): 8 s (4×4×4 k-mesh) and 17 s (200 k-points) on 4 vCPUs (AMD EPYC).", "Our DFT code, r²SCAN single point with band energies, 4 runs (8 atoms): from 13 s (128 k-points, bands at 3 k-points) to 29 s (128 k-points, bands at 97 k-points) on 4 vCPUs (AMD EPYC), summing to 69 s.", "Our DFT code, HSE06 single point with band energies, 2 runs (8 atoms, 75 k-points): 59 s (bands at 1 k-point) and 81 s (bands at 3 k-points) on 16 vCPUs (AMD EPYC).", "Our DFT code, HSE06 single point (8 atoms, 75 k-points): 58 s on 16 vCPUs (AMD EPYC).", "Our DFT code, r²SCAN DFPT permittivity and Born charges with their ground state (8 atoms, 4×4×4 k-mesh): 3.1 min on 16 vCPUs (AMD EPYC).", "Our DFT code, r²SCAN DFPT Γ-point phonons with their ground state (8 atoms, 4×4×4 k-mesh): 12 min on 16 vCPUs (AMD EPYC).", "pydefect, finite-size charge corrections, 10 runs: 2 s each on 4 vCPUs, summing to 20 s.", "Its runs, timed or not, include those on the perfect crystal, and any on an element, but not those behind its hull of competing phases."]}}